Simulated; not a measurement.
{"formula": "C12H8Cl2N4Ni", "space_group": "P2_1/c", "property": "surface energy and band edges", "of": {"face": "(0 1 0)", "termination": "NH (out of CNH2), with C (out of NiC2) at 0.77 Å, C at 1.03 Å, H at 1.41 Å, C (out of CNH2) at 1.61 Å, C (out of CN) at 1.83 Å, Cl at 2.83 Å, C at 2.99 Å, N (out of CN) at 3.15 Å, NH2 (out of CNH2) at 3.47 Å, CH at 3.71 Å, NiC (out of NiC2) at 4.24 Å, C at 4.49 Å, CH at 4.78 Å, H at 4.87 Å, CH (out of CNH2) at 5.04 Å and CN at 5.32 Å beneath it as cut"}, "method": {"name": "r²SCAN+rVV10 on a slab", "program": "dft"}, "notes": ["The cut isn't flat, but goes round some atoms.", "The cut breaks no bond between nearest neighbours.", "The slab is bare and stoichiometric. A learned potential (PET-OMat) chose its cut and starting positions, from which r²SCAN+rVV10 relaxed it.", "The remaining notes are on the crystal's structure and ground state.", "Without a U, the gap in r²SCAN+rVV10 of a compound with moments on an open d shell can be several times too narrow.", "r²SCAN+rVV10 can choose the wrong magnetic order, or give one to a crystal that really has none."], "caution": "Some of these results are doubtful; see the notes after them.", "values": {"surface_energy_J_per_m2": null, "ionisation_energy_eV": null, "electron_affinity_eV": null}, "structure": {"cell": {"a": 3.549, "b": 6.923, "c": 25.778, "beta": 90.75}, "sites": [["Ni", "2a", 0, 0, 0], ["C", "4e", -0.0458, 0.1514, 0.5681], ["C", "4e", 0.0024, 0.0349, 0.6112], ["C", "4e", 0.1214, 0.0771, 0.1142], ["C", "4e", 0.1273, 0.119, 0.6575], ["C", "4e", 0.1838, 0.1816, 0.1593], ["C", "4e", 0.2045, -0.002, 0.7011], ["N", "4e", 0.0164, 0.1579, 0.069], ["N", "4e", 0.2734, 0.6083, 0.2344], ["H", "4e", 0.1383, 0.5904, 0.9685], ["H", "4e", -0.053, 0.6182, 0.108], ["H", "4e", 0.1665, 0.5773, 0.6135], ["H", "4e", 0.2777, 0.1114, 0.1946], ["Cl", "4e", 0.4858, 0.2042, 0.9669]], "relaxed_in": "r²SCAN+rVV10", "starting_structure": "a measured one from the Crystallography Open Database", "slab": {"atoms": 108, "thickness_A": 13.8, "surface_cell": {"a": 3.55, "b": 25.98, "gamma": 97.1}}}, "ground_state": {"method": "r²SCAN+rVV10", "program": "dft", "energy_above_hull_meV_per_atom": 280, "magnetic_order": "ferromagnetic", "kind_of_order_is_decided_in_this_method": false}, "notes_on_the_results": {"notes": ["More than 3.5 Å below the face, neighbouring atoms move 0.5 Å against each other as the slab relaxes, so it may no longer be a piece of this crystal. So its figures are unreliable, and none is given as a value.", "The remaining notes are on the crystal's structure and ground state.", "Its volume ends 7% smaller than in the measured structure from which it began. The calculation leaves out thermal and zero-point expansion.", "The magnetic order is undecided, since the lowest states are too close to rank with confidence."], "on_the_method": {"known_error": "None applies, since it gives no value."}}, "run_times": {"this_property": ["The learned potential PET-OMat, first guess at the structure, which DFT may not use (54 atoms): 26 s on 4 vCPUs (AMD EPYC).", "The learned potential PET-OMat, screening and relaxations of candidate slabs, 5 runs: from 11 s (at most 96 atoms) to 8.4 min (at most 200 atoms, 5 faces) on 16 vCPUs, summing to 16 min.", "r²SCAN+rVV10 relaxation in a fixed cell, 4 runs (spin-polarised, cell with vacuum): from 39 s (54 atoms, 15 k-points, 6 steps) to 4.2 min (108 atoms, 15 k-points, 10 steps) on 16 vCPUs, summing to 11 min.", "r²SCAN+rVV10 single point, 8 runs (spin-polarised): from 13 s (54 atoms, 18 k-points) to 58 s (108 atoms, 6 k-points, cell with vacuum) on 16 vCPUs (AMD EPYC), summing to 4.3 min.", "r²SCAN+rVV10 single point with band energies, 2 runs (18 k-points, spin-polarised): 14 s (54 atoms, bands at 1 k-point) and 2.1 min (108 atoms, bands at 28 k-points, cell with vacuum) on 16 vCPUs (AMD EPYC).", "HSE06 single point with band energies (54 atoms, 18 k-points, bands at 3 k-points, spin-polarised): 71 s on 32 vCPUs (AMD EPYC).", "HSE06 single point (54 atoms, 8 k-points, spin-polarised, cell with vacuum): 93 s on 16 vCPUs (AMD EPYC).", "Together these used 10 vCPU-hours.", "These runs were for 3 cuts of its faces together."]}}